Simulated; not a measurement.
{"formula": "SrNbO3", "space_group": "Pnma", "property": "a calculation that gave no result", "of": {"calculation": "a core-hole calculation", "settings": {"element": "Nb", "functional": "hse06"}}, "method": {"name": "a core-hole calculation in HSE06, for the crystal as relaxed in r²SCAN", "program": "dft"}, "structure": {"cell": {"a": 5.687, "b": 8.08, "c": 5.692}, "sites": [["Sr", "4c", 0.012, 0.25, 0.5003], ["Nb", "4a", 0, 0, 0], ["O", "4c", 0.4965, 0.25, 0.4683], ["O", "8d", 0.2241, 0.516, 0.2759]], "relaxed_in": "r²SCAN", "starting_structure": "a measured one from the Crystallography Open Database"}, "ground_state": {"method": "r²SCAN", "program": "dft", "energy_above_hull_meV_per_atom": 0, "magnetic_order": "none"}, "notes_on_the_results": {"notes": ["The DFT code gave no binding energy, since with the hole the supercell's moments or occupations changed by more than it allows for a hole."]}, "run_times": {"this_calculation": ["HSE06 single point (20 atoms, 96 k-points): 1.8 min on 16 vCPUs (AMD EPYC).", "HSE06 ΔSCF core-level binding energy from a ground state and a spin-polarised core-hole run, with its final state rejected (40 atoms, 48 k-points): 22 min on 32 vCPUs (Intel Xeon).", "Together these used 12 vCPU-hours."]}}